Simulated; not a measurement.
{"material": "PdCu₃ on Ge(110)", "family": "metallic compounds on silicon and germanium", "design": {"semiconductor": "Ge", "face": "(110)", "contact": "PdCu3"}, "name": "PdCu₃ on Ge(110)", "semiconductor": "Ge", "semiconductor_face": "(110)", "contact": "PdCu3", "contact_structure": "relaxed from COD 5910109", "contact_space_group": "Pm-3m", "spin": "none, so any magnetic order is left out", "terminating_element": null, "segregated_element": null, "method": "Periodic cells of alternating semiconductor and contact, each with two interfaces and its own orientation of the contact, which takes the strain. The learned potential PET-MAD chose each cell's endings and arrangement. Our DFT code then relaxed all but the semiconductor's middle in r²SCAN (PAW, 480 eV). A barrier joins r²SCAN's Fermi level to the bulk's HSE06 band edges through the electrostatic potential in that middle, with spin–orbit coupling in the valence edge. It and the interface energy are means of the cell's two interfaces. The interface energy is against the bulk semiconductor and the strained contact, whose strain energy is the learned potential's, at the chemical potentials given, which are in the middle of any range that is left free, and against the pure element for any added atoms. That with no reservoir has each cell at the potentials that favour it least, of those that the two crystals allow. A relaxation has settled once its forces are under 0.12 eV/Å and the next step promises under 0.03 eV, or once they are under 0.35 eV/Å and two steps have gained under 0.03 eV.", "check_against_measurements": {"summary": "This method failed its comparison with measurements on such contacts. Against published barriers of 12 compound contacts on Si and Ge, half of them sputtered nitrides and most with one reading, it was 0.30 eV off (root mean square). The difference between two contacts was 0.36 eV off, which is worse than the 0.26 eV of predicting none, and had the right sign in only 7 of 18 pairs that differ by 0.2 eV or more. Three of the nitrides, including the worst miss, had an amorphous layer at the interface, which the calculation lacks, but it fails without them too. SiGe and interface energies are unchecked. So these values are this method's, and aren't known to be a real contact's.", "properties": {}}, "known_limit": "In the comparison with measurements, six of the seven contacts on Ge whose electron barriers were calculated under 0.35 eV measure 0.49 to 0.60 eV. So a low calculated electron barrier on Ge, or a high one for holes, is probably not a real contact's.", "notes": ["with one cell, the barrier is that of the arrangement found, and another search could give a different one", "every interface is clean and at 0 K; the search lets the outer 3 to 4 Å of each crystal mix, which for a reactive metal can take up most or all of the contact, as that may be only 11 Å thick", "the search is short and can miss the lowest arrangement, and the barriers have no image lowering or band bending", "the k-mesh is shifted to leave out the zone's centre, so states at a band's very edge aren't sampled; a negative barrier means that the Fermi level lies in the band, and its size is rough", "VASP supplied the band edges' small steps from the k-mesh to the true extrema, and the spin–orbit shift"], "electron_barrier_eV": 0.58, "hole_barrier_eV": 0.07, "hse06_band_gap_eV": 0.65, "interface_energy_J_per_m2": 0.64, "interface_energy_with_no_reservoir_J_per_m2": 0.73, "values_are": "means over the cells", "cells_without_a_result": 0, "barrier_standard_error_eV": 0.14, "barrier_standard_error_is": "from the 0.14 eV by which such a contact's cells usually scatter", "chemical_potentials_against_the_elements_eV": {"Ge": 0.0, "Pd": -0.2, "Cu": -0.07}, "cells": [{"contact_face": "(210)", "contact_strains_percent": [3.0, -2.3], "area_angstrom2": 91.1, "formula": "Cu66Ge103Pd27", "electron_barrier_eV": 0.58, "hole_barrier_eV": 0.07, "interface_energy_J_per_m2": 0.64, "k_mesh": [4, 2, 1], "largest_force_eV_per_angstrom": 0.051, "relaxation_settled": true, "thickest_mixed_layer_angstrom": 1.2, "contact_atoms": 93, "contact_atoms_over_3.6_angstrom_from_the_semiconductors": 52, "structure_from_the_learned_potential": {"lattice_angstrom": [[8.027, 0.0, 0.0], [0.0, 11.351, 0.0], [3.622, 4.356, 38.303]], "species": ["Pd", "Cu", "Cu", "Pd", "Cu", "Pd", "Cu", "Cu", "Cu", "Cu", "Cu", "Cu", "Cu", "Pd", "Cu", "Pd", "Cu", "Pd", "Cu", "Cu", "Cu", "Cu", "Cu", "Cu", "Cu", "Cu", "Pd", "Pd", "Cu", "Ge", "Pd", "Ge", "Ge", "Ge", "Ge", "Ge", "Pd", "Ge", "Ge", "Ge", "Ge", "Ge", "Ge", "Ge", "Ge", "Ge", "Ge", "Ge", "Ge", "Ge", "Ge", "Ge", "Ge", "Ge", "Ge", "Ge", "Ge", "Ge", "Ge", "Ge", "Ge", "Ge", "Ge", "Ge", "Ge", "Ge", "Ge", "Ge", "Ge", "Ge", "Ge", "Ge", "Ge", "Ge", "Ge", "Ge", "Ge", "Ge", "Ge", "Ge", "Ge", "Ge", "Ge", "Ge", "Ge", "Ge", "Ge", "Ge", "Ge", "Ge", "Ge", "Ge", "Ge", "Ge", "Ge", "Ge", "Ge", "Ge", "Ge", "Ge", "Ge", "Ge", "Ge", "Ge", "Ge", "Ge", "Ge", "Ge", "Ge", "Ge", "Ge", "Ge", "Ge", "Ge", "Ge", "Ge", "Ge", "Ge", "Ge", "Ge", "Ge", "Ge", "Ge", "Ge", "Ge", "Ge", "Pd", "Pd", "Ge", "Ge", "Ge", "Ge", "Ge", "Ge", "Ge", "Ge", "Pd", "Pd", "Pd", "Cu", "Cu", "Cu", "Cu", "Cu", "Cu", "Cu", "Cu", "Cu", "Cu", "Cu", "Pd", "Pd", "Pd", "Cu", "Cu", "Cu", "Cu", "Cu", "Cu", "Cu", "Cu", "Pd", "Cu", "Pd", "Pd", "Cu", "Cu", "Cu", "Cu", "Cu", "Cu", "Cu", "Cu", "Cu", "Cu", "Pd", "Pd", "Pd", "Cu", "Cu", "Cu", "Cu", "Cu", "Cu", "Cu", "Cu", "Cu", "Pd", "Pd", "Pd", "Cu", "Cu", "Cu", "Cu", "Cu", "Cu"], "cartesian_positions_angstrom": [[6.147, 4.553, -16.674], [2.141, 2.632, -16.582], [2.099, 6.472, -16.529], [6.141, 8.37, -16.533], [2.116, 10.224, -16.523], [6.142, 0.744, -16.517], [4.548, 2.634, -15.846], [4.539, 6.484, -15.78], [0.555, 0.762, -15.766], [0.534, 8.352, -15.751], [0.507, 4.55, -15.71], [4.548, 10.217, -15.675], [7.04, 6.412, -15.074], [3.006, 4.553, -15.001], [6.976, 2.699, -14.974], [2.975, 0.706, -14.87], [7.003, 10.238, -14.873], [2.9, 8.387, -14.801], [5.499, 4.495, -14.273], [1.329, 2.772, -14.188], [5.308, 8.406, -14.056], [1.342, 6.318, -14.052], [5.361, 0.664, -14.014], [1.35, 10.266, -13.876], [3.909, 2.606, -13.405], [3.741, 6.476, -13.304], [7.796, 0.943, -13.304], [7.798, 8.192, -13.266], [3.658, 10.269, -12.741], [6.175, 6.357, -12.807], [7.783, 4.444, -12.61], [2.161, 1.095, -12.56], [2.295, 4.44, -12.583], [2.119, 8.284, -12.391], [6.115, 2.446, -12.267], [7.685, 10.271, -11.959], [4.668, 4.517, -11.849], [5.529, 9.049, -11.705], [7.946, 5.642, -10.328], [4.143, 11.124, -10.235], [1.919, 7.152, -10.126], [2.155, 1.258, -10.053], [6.047, 1.38, -10.003], [5.952, 7.218, -9.977], [3.952, 5.8, -9.935], [0.072, 11.354, -9.835], [8.004, 4.307, -8.149], [2.002, 2.844, -8.104], [2.019, 8.494, -8.051], [4.023, 9.936, -8.053], [6.002, 2.854, -8.041], [3.996, 4.27, -8.027], [6.026, 8.546, -7.944], [0.024, 9.881, -7.932], [6.02, 7.095, -6.02], [6.02, 1.419, -6.02], [2.007, 7.095, -6.02], [2.007, 1.419, -6.02], [0.0, 0.0, -6.02], [0.0, 5.676, -6.02], [4.013, 0.0, -6.02], [4.013, 5.676, -6.02], [0.0, 9.932, -4.013], [0.0, 4.257, -4.013], [4.013, 9.932, -4.013], [4.013, 4.257, -4.013], [2.007, 2.838, -4.013], [2.007, 8.514, -4.013], [6.02, 2.838, -4.013], [6.02, 8.514, -4.013], [2.007, 1.419, -2.007], [2.007, 7.095, -2.007], [6.02, 1.419, -2.007], [6.02, 7.095, -2.007], [4.013, 5.676, -2.007], [4.013, 0.0, -2.007], [0.0, 5.676, -2.007], [0.0, 0.0, -2.007], [4.013, 4.257, 0.0], [4.013, 9.932, 0.0], [0.0, 4.257, 0.0], [0.0, 9.932, 0.0], [6.02, 8.514, 0.0], [6.02, 2.838, 0.0], [2.007, 8.514, 0.0], [2.007, 2.838, 0.0], [6.02, 7.095, 2.007], [6.02, 1.419, 2.007], [2.007, 7.095, 2.007], [2.007, 1.419, 2.007], [0.0, 0.0, 2.007], [0.0, 5.676, 2.007], [4.013, 0.0, 2.007], [4.013, 5.676, 2.007], [0.0, 9.932, 4.013], [0.0, 4.257, 4.013], [4.013, 9.932, 4.013], [4.013, 4.257, 4.013], [2.007, 2.838, 4.013], [2.007, 8.514, 4.013], [6.02, 2.838, 4.013], [6.02, 8.514, 4.013], [2.007, 1.419, 6.02], [2.007, 7.095, 6.02], [6.02, 1.419, 6.02], [6.02, 7.095, 6.02], [4.013, 5.676, 6.02], [4.013, 0.0, 6.02], [0.0, 5.676, 6.02], [0.0, 0.0, 6.02], [0.028, 9.858, 7.974], [4.032, 4.228, 7.975], [1.998, 2.9, 7.982], [3.982, 9.909, 7.995], [5.996, 8.522, 7.996], [6.026, 2.822, 8.07], [7.983, 4.334, 8.154], [2.011, 8.426, 8.123], [0.124, 0.066, 9.826], [2.176, 1.437, 9.93], [3.988, 5.634, 9.937], [5.814, 7.301, 10.111], [6.078, 1.383, 10.104], [4.251, 10.995, 10.206], [1.974, 7.014, 10.236], [7.808, 5.78, 10.278], [4.757, 8.933, 11.736], [3.986, 1.773, 11.795], [1.616, 2.989, 11.898], [3.884, 4.335, 12.035], [0.112, 10.731, 12.144], [6.863, 1.604, 12.625], [2.933, 7.226, 12.648], [7.222, 5.118, 12.708], [6.999, 8.592, 12.772], [3.394, 10.8, 12.88], [1.665, 5.093, 13.293], [1.545, 9.124, 13.44], [1.566, 1.101, 13.46], [5.373, 6.906, 13.435], [5.778, 10.808, 13.49], [5.502, 3.359, 13.503], [0.045, 3.204, 14.187], [0.05, 6.994, 14.264], [4.023, 8.897, 14.362], [3.976, 5.128, 14.38], [4.019, 1.349, 14.396], [8.031, 10.805, 14.694], [2.411, 3.194, 15.126], [2.402, 7.027, 15.132], [6.448, 5.146, 15.129], [6.44, 1.407, 15.153], [6.439, 8.852, 15.208], [2.459, 10.792, 15.309], [0.865, 5.107, 15.896], [4.901, 10.803, 16.006], [0.847, 1.39, 16.024], [0.86, 8.858, 16.011], [4.835, 3.258, 16.01], [4.846, 6.989, 16.018], [7.281, 3.257, 16.782], [3.235, 5.117, 16.816], [7.291, 6.99, 16.806], [3.287, 8.886, 16.815], [3.27, 1.357, 16.84], [7.218, 10.812, 16.935], [1.673, 7.002, 17.614], [1.663, 10.809, 17.668], [1.665, 3.235, 17.633], [5.681, 8.888, 17.681], [5.686, 1.369, 17.638], [5.679, 5.121, 17.617], [4.085, 6.995, 18.469], [4.111, 10.805, 18.439], [4.082, 3.245, 18.466], [0.089, 8.897, 18.45], [0.064, 1.366, 18.485], [0.083, 5.112, 18.421], [6.515, 7.005, 19.268], [6.508, 10.803, 19.333], [6.513, 3.244, 19.275], [2.52, 8.904, 19.228], [2.496, 1.36, 19.293], [2.494, 5.11, 19.297], [0.922, 6.98, 20.059], [0.901, 10.836, 20.091], [0.903, 3.242, 20.118], [4.91, 8.901, 20.133], [4.932, 1.359, 20.097], [4.935, 5.112, 20.092], [3.33, 6.991, 20.913], [3.331, 10.823, 20.848], [3.335, 3.238, 20.932], [7.346, 8.912, 20.866], [7.325, 1.368, 20.984], [7.348, 5.095, 20.919]]}, "structure_relaxed_in_r2scan": {"lattice_angstrom": [[8.027, 0.0, 0.0], [0.0, 11.351, 0.0], [3.583, 4.348, 38.27]], "species": ["Pd", "Cu", "Cu", "Pd", "Cu", "Pd", "Cu", "Cu", "Cu", "Cu", "Cu", "Cu", "Cu", "Pd", "Cu", "Pd", "Cu", "Pd", "Cu", "Cu", "Cu", "Cu", "Cu", "Cu", "Cu", "Cu", "Pd", "Pd", "Cu", "Ge", "Pd", "Ge", "Ge", "Ge", "Ge", "Ge", "Pd", "Ge", "Ge", "Ge", "Ge", "Ge", "Ge", "Ge", "Ge", "Ge", "Ge", "Ge", "Ge", "Ge", "Ge", "Ge", "Ge", "Ge", "Ge", "Ge", "Ge", "Ge", "Ge", "Ge", "Ge", "Ge", "Ge", "Ge", "Ge", "Ge", "Ge", "Ge", "Ge", "Ge", "Ge", "Ge", "Ge", "Ge", "Ge", "Ge", "Ge", "Ge", "Ge", "Ge", "Ge", "Ge", "Ge", "Ge", "Ge", "Ge", "Ge", "Ge", "Ge", "Ge", "Ge", "Ge", "Ge", "Ge", "Ge", "Ge", "Ge", "Ge", "Ge", "Ge", "Ge", "Ge", "Ge", "Ge", "Ge", "Ge", "Ge", "Ge", "Ge", "Ge", "Ge", "Ge", "Ge", "Ge", "Ge", "Ge", "Ge", "Ge", "Ge", "Ge", "Ge", "Ge", "Ge", "Ge", "Ge", "Ge", "Pd", "Pd", "Ge", "Ge", "Ge", "Ge", "Ge", "Ge", "Ge", "Ge", "Pd", "Pd", "Pd", "Cu", "Cu", "Cu", "Cu", "Cu", "Cu", "Cu", "Cu", "Cu", "Cu", "Cu", "Pd", "Pd", "Pd", "Cu", "Cu", "Cu", "Cu", "Cu", "Cu", "Cu", "Cu", "Pd", "Cu", "Pd", "Pd", "Cu", "Cu", "Cu", "Cu", "Cu", "Cu", "Cu", "Cu", "Cu", "Cu", "Pd", "Pd", "Pd", "Cu", "Cu", "Cu", "Cu", "Cu", "Cu", "Cu", "Cu", "Cu", "Pd", "Pd", "Pd", "Cu", "Cu", "Cu", "Cu", "Cu", "Cu"], "cartesian_positions_angstrom": [[6.164, 4.554, -16.653], [2.164, 2.637, -16.578], [2.134, 6.473, -16.521], [6.148, 8.373, -16.515], [2.137, 10.227, -16.528], [6.149, 0.751, -16.504], [4.568, 2.646, -15.839], [4.558, 6.483, -15.749], [0.568, 0.766, -15.762], [0.552, 8.352, -15.782], [0.521, 4.549, -15.707], [4.544, 10.219, -15.685], [7.04, 6.41, -15.072], [3.017, 4.551, -14.972], [6.99, 2.704, -14.964], [2.982, 0.716, -14.875], [7.009, 10.246, -14.895], [2.879, 8.383, -14.776], [5.505, 4.515, -14.259], [1.344, 2.761, -14.188], [5.292, 8.427, -14.061], [1.336, 6.301, -14.06], [5.369, 0.659, -14.012], [1.332, 10.283, -13.933], [3.915, 2.59, -13.419], [3.741, 6.483, -13.288], [7.802, 0.937, -13.299], [7.8, 8.182, -13.347], [3.653, 10.291, -12.713], [6.204, 6.381, -12.773], [7.779, 4.41, -12.59], [2.181, 1.062, -12.541], [2.293, 4.422, -12.548], [2.076, 8.325, -12.363], [6.124, 2.439, -12.275], [7.721, 10.222, -11.956], [4.678, 4.486, -11.863], [5.565, 9.04, -11.708], [7.934, 5.627, -10.315], [4.125, 11.116, -10.244], [1.903, 7.157, -10.122], [2.162, 1.272, -10.022], [6.033, 1.38, -10.019], [5.938, 7.225, -9.969], [3.938, 5.794, -9.956], [0.072, 11.374, -9.84], [7.996, 4.303, -8.138], [1.992, 2.848, -8.085], [2.012, 8.498, -8.044], [4.019, 9.934, -8.057], [5.992, 2.848, -8.042], [3.986, 4.271, -8.031], [6.029, 8.55, -7.941], [0.02, 9.897, -7.936], [6.02, 7.095, -6.02], [6.02, 1.419, -6.02], [2.007, 7.095, -6.02], [2.007, 1.419, -6.02], [0.0, 0.0, -6.02], [0.0, 5.676, -6.02], [4.013, 0.0, -6.02], [4.013, 5.676, -6.02], [0.0, 9.932, -4.013], [0.0, 4.257, -4.013], [4.013, 9.932, -4.013], [4.013, 4.257, -4.013], [2.007, 2.838, -4.013], [2.007, 8.514, -4.013], [6.02, 2.838, -4.013], [6.02, 8.514, -4.013], [2.007, 1.419, -2.007], [2.007, 7.095, -2.007], [6.02, 1.419, -2.007], [6.02, 7.095, -2.007], [4.013, 5.676, -2.007], [4.013, 0.0, -2.007], [0.0, 5.676, -2.007], [0.0, 0.0, -2.007], [4.013, 4.257, 0.0], [4.013, 9.932, 0.0], [0.0, 4.257, 0.0], [0.0, 9.932, 0.0], [6.02, 8.514, 0.0], [6.02, 2.838, 0.0], [2.007, 8.514, 0.0], [2.007, 2.838, 0.0], [6.02, 7.095, 2.007], [6.02, 1.419, 2.007], [2.007, 7.095, 2.007], [2.007, 1.419, 2.007], [0.0, 0.0, 2.007], [0.0, 5.676, 2.007], [4.013, 0.0, 2.007], [4.013, 5.676, 2.007], [0.0, 9.932, 4.013], [0.0, 4.257, 4.013], [4.013, 9.932, 4.013], [4.013, 4.257, 4.013], [2.007, 2.838, 4.013], [2.007, 8.514, 4.013], [6.02, 2.838, 4.013], [6.02, 8.514, 4.013], [2.007, 1.419, 6.02], [2.007, 7.095, 6.02], [6.02, 1.419, 6.02], [6.02, 7.095, 6.02], [4.013, 5.676, 6.02], [4.013, 0.0, 6.02], [0.0, 5.676, 6.02], [0.0, 0.0, 6.02], [0.026, 9.866, 7.972], [4.048, 4.232, 7.974], [2.014, 2.903, 7.992], [3.971, 9.92, 7.985], [5.991, 8.535, 7.996], [6.036, 2.819, 8.061], [7.988, 4.328, 8.148], [2.009, 8.424, 8.124], [0.144, 0.075, 9.832], [2.191, 1.444, 9.946], [4.002, 5.64, 9.938], [5.802, 7.321, 10.106], [6.082, 1.362, 10.075], [4.278, 10.945, 10.216], [1.969, 6.988, 10.213], [7.786, 5.787, 10.252], [4.741, 8.938, 11.78], [4.056, 1.738, 11.753], [1.604, 2.995, 11.907], [3.843, 4.326, 12.031], [0.078, 10.73, 12.149], [6.861, 1.619, 12.623], [2.913, 7.213, 12.628], [7.245, 5.07, 12.69], [7.023, 8.591, 12.74], [3.376, 10.815, 12.911], [1.678, 5.083, 13.331], [1.55, 9.125, 13.465], [1.557, 1.099, 13.48], [5.395, 6.914, 13.462], [5.787, 10.805, 13.509], [5.489, 3.358, 13.504], [0.065, 3.197, 14.249], [0.072, 6.984, 14.264], [4.035, 8.888, 14.359], [3.984, 5.131, 14.398], [4.024, 1.359, 14.382], [8.039, 10.806, 14.714], [2.415, 3.178, 15.157], [2.406, 7.029, 15.135], [6.462, 5.148, 15.117], [6.435, 1.412, 15.145], [6.447, 8.833, 15.186], [2.453, 10.793, 15.322], [0.867, 5.104, 15.904], [4.9, 10.799, 15.991], [0.835, 1.388, 16.045], [0.852, 8.853, 16.021], [4.839, 3.261, 16.012], [4.845, 6.978, 16.029], [7.276, 3.256, 16.789], [3.235, 5.111, 16.814], [7.286, 6.987, 16.812], [3.287, 8.88, 16.801], [3.273, 1.357, 16.829], [7.212, 10.808, 16.935], [1.677, 6.999, 17.613], [1.662, 10.808, 17.67], [1.661, 3.23, 17.633], [5.678, 8.881, 17.668], [5.688, 1.37, 17.623], [5.68, 5.114, 17.607], [4.082, 6.995, 18.466], [4.108, 10.794, 18.423], [4.076, 3.241, 18.458], [0.082, 8.891, 18.449], [0.053, 1.365, 18.492], [0.081, 5.112, 18.413], [6.511, 7.001, 19.261], [6.504, 10.797, 19.322], [6.506, 3.242, 19.27], [2.513, 8.902, 19.216], [2.485, 1.356, 19.28], [2.485, 5.105, 19.289], [0.917, 6.976, 20.045], [0.89, 10.831, 20.081], [0.893, 3.239, 20.104], [4.902, 8.898, 20.12], [4.918, 1.349, 20.067], [4.918, 5.111, 20.073], [3.315, 6.986, 20.899], [3.315, 10.816, 20.83], [3.312, 3.234, 20.911], [7.329, 8.912, 20.865], [7.301, 1.36, 20.982], [7.332, 5.094, 20.895]]}}], "notes_on_the_results": {"notes": ["the search could add or remove atoms at the chemical potentials given, as if from a reservoir, and the interface energy includes what that gained; had the two crystals been their only source, with pure elements left over, the same cells would give 0.73 J/m², or less if those elements reacted in turn"]}, "run_times": ["structure search with the learned potential PET-MAD, 2 runs (148 to 196 atoms): 1,040 to 1,141 s each on 16 vCPUs (AMD EPYC).", "r²SCAN relaxation in our DFT code (196 atoms): 494 s on 60 vCPUs (Intel Xeon).", "r²SCAN single point in our DFT code (196 atoms): 1,450 s on 60 vCPUs (Intel Xeon)."]}